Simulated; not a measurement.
{"formula": "SrPtCu2", "space_group": "R3m", "property": "Bader charges", "method": {"name": "r²SCAN, with Bader's analysis of the density", "program": "our DFT code", "known_error": "In our tests on over 100 crystals, our DFT code's and VASP's mean charges of an element differed by 0.01 e in the median, and by about 0.3 e at most, in perchlorates, where our DFT code's match a calculation with all the electrons."}, "notes": ["Sites are numbered by element in the order of the structure's list, and are given only where an element's atoms differ by 0.05 e or more.", "A Bader charge is not an oxidation state: in a salt it's usually smaller, and in an alloy it also counts how the atoms share the space.", "Our own script averages the atoms' charges, and gives any maximum of the density on a bond between two like atoms of a non-metal or metalloid to those atoms.", "Electrons between the atoms, as in an electride, count as an atom's unless the density has a maximum there.", "The values leave out spin–orbit coupling."], "values": {"mean_charges_e": {"Sr": 1.4, "Pt": -1.19, "Cu": -0.11}, "charges_of_unlike_sites_e": {"Cu1": -0.06, "Cu2": -0.16}, "mean_basin_volumes_Å3": {"Sr": 20.6, "Pt": 27.2, "Cu": 17.6}}, "structure": {"cell": {"a": 4.298, "c": 15.549}, "sites": [["Sr", "3a", 0, 0, 0], ["Pt", "3a", 0, 0, 0.1929], ["Cu", "3a", 0, 0, 0.5043], ["Cu", "3a", 0, 0, 0.8144]], "relaxed_in": "r²SCAN", "starting_structure": "a calculated one from the Alexandria database"}, "ground_state": {"method": "r²SCAN", "program": "our DFT code", "energy_above_hull_meV_per_atom": 65, "magnetic_order": "none"}, "run_times": {"this_property": ["Our DFT code, r²SCAN single point with Bader charges (4 atoms, 2,560 k-points): 66 s on 4 vCPUs (Intel Xeon)."]}}